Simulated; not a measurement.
{"formula": "Al2Se5", "space_group": "I4/m", "property": "band gap under pressure", "method": {"name": "r²SCAN+rVV10, from cells of slightly less and more volume with the shape and atoms relaxed, at 0 K", "program": "dft", "known_error": "In our tests of r²SCAN on nine mostly stiff crystals without moments, the gap's dE/d ln V was on average 1.0 eV from the measured one and its dE/dP 7 meV per GPa, though a soft crystal's error per GPa can be many times that."}, "notes": ["The remaining notes are on the crystal's structure and ground state.", "The gap in r²SCAN+rVV10 is typically 20 to 30% too narrow, by our tests."], "caution": "Some of these results are doubtful; see the notes after them.", "values": {"gap_slope_with_pressure_meV_per_GPa": 18.5, "gap_slope_with_log_volume_eV": -0.52, "least_direct_gap_slope_with_log_volume_eV": -0.93, "hydrostatic_bulk_modulus_GPa": 27.9}, "structure": {"cell": {"a": 7.3, "c": 6.389}, "sites": [["Al", "4d", 0, 0.5, 0.25], ["Se", "2a", 0, 0, 0], ["Se", "8h", 0.1728, 0.3223, 0]], "relaxed_in": "r²SCAN+rVV10", "starting_structure": "a guess, made by putting other elements into a known structure and scaling its cell"}, "ground_state": {"method": "r²SCAN+rVV10", "program": "dft", "energy_above_hull_meV_per_atom": 51, "band_gap_eV": 1.92, "magnetic_order": "none"}, "notes_on_the_results": {"notes": ["With 2% less and more volume (steps of 0.02 in ln V), and the shape and atoms relaxed, the pressure changes by +0.60 and −0.52 GPa, which is a bulk modulus of 27.9 GPa. Each 1% of volume changes a by 0.44% and c by 0.12%.", "The r²SCAN+rVV10 gap changes by +12 meV when squeezed and by −9 meV when stretched, so dE/d ln V is −0.52 eV and dE/dP is 18.5 meV per GPa.", "The least direct gap changes by +19 meV when squeezed and by −18 meV when stretched, so its dE/d ln V is −0.93 eV and its dE/dP is 33.4 meV per GPa.", "A slope of under 1 eV in the volume is within the method's error, so even its sign is unsure.", "The remaining notes are on the crystal's structure and ground state.", "Another structure of this formula, one built by analogy with a form of Al₂Te₅, in space group C2/m, lies 15 meV per atom below the crystal."]}, "run_times": {"this_property": ["r²SCAN+rVV10 relaxation in a fixed cell, 5 runs (7 atoms, 6×6×6 k-mesh): from 5 s (3 steps) to 12 s (4 steps) on 16 vCPUs, summing to 44 s.", "r²SCAN+rVV10 single point with band energies, 3 runs (7 atoms): from 7 s (4×4×4 k-mesh, bands at 30 k-points) to 7 s (45 k-points, bands at 31 k-points) on 4 vCPUs (AMD EPYC), summing to 21 s.", "Together these used 13 vCPU-minutes."]}}